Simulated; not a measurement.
{"film": "amorphous In–Ga–Zn oxide (In:Ga:Zn = 5:1:3)", "defect": "one added H", "series": "Added H atoms in amorphous In–Ga–Zn oxide (In:Ga:Zn = 5:1:3), from site to site", "method": "Plane-wave PAW DFT in our DFT code, at the one k-point (¼, ¼, ¼) and at the film's own fixed lattice. r²SCAN found the structures, with the middle of a smooth cutoff at 330 eV in the searches and then at 540 eV. HSE06, DD-PBE0 and HISS are single points at those structures, at 510 eV. DD-PBE0 has 1/ε∞ = 0.255 of exact exchange, by the film's calculated ε∞, and HISS is a double range-separated hybrid. An even number of electrons was relaxed without spin, and then tested for a lower magnetic state in r²SCAN, but in the hybrids only at saddles with a narrow gap. \"HSE06, relaxed\" is no single point, but has each structure converged again in HSE06. At each charge DFT relaxed starting structures about the site, and for a full shell that stayed there a learned potential proposed more. The lowest form at the site was taken, which needn't be the lowest in the cell. Where hops were searched, it then settled, step by step, into any lower minimum that it reaches with its electrons kept, either over less than 0.2 eV or, if that minimum is no hop away, by a way no higher than its lowest hop. Values are for the settled form unless they say otherwise. H was searched throughout one sphere, of radius 3.5 Å about an O, so its forms lie at different places. At +1 it's a hydroxyl. At −1 it was searched as H⁻ on metal, and separately as a hydroxyl beside two electrons that metals trap within 4.2 Å of the H, and a level takes the lower of those in each method unless it says otherwise. That second search mostly began by drawing two metals together as the O between them made way. It had no learned potential, hops or settling, so how fast its form arises is unknown, and charge 0 wasn't started from it. A formation energy has the Fermi level at the conduction edge, counts O from ½O₂ and H from ½H₂ at rest, and has Kumagai and Oba's correction for a charge's images. A level (q/q′) is the Fermi level at which those charges tie. Levels are counted from the same method's conduction edge in the perfect cell, with its atoms at rest, so a negative one is in the gap and a positive one in the band. That edge is at Γ, from a 2×2×2 mesh. Electrons that spread over more than a quarter of the atoms are the band's, and give no value. Atoms' shares and charges, lengths and harmonic wavenumbers are r²SCAN's. A free energy adds the ideal gas and three modes for each atom that comes or goes, and no other change in the film's vibrations or edges. To see whether the glass itself had relaxed, each full shell's form was undone, with any missing O put back in the best of up to 25 holes. A form one hop away wasn't, and may include such a gain. It's the end of one of the lowest few hops, and others may end lower. In, Ga and Zn count as bonded to O within 2.65, 2.35 and 2.5 Å, and to H within 2.45, 2.2 and 2.25. A bond to O is broken or made if it passes that by 0.15 Å on both sides. Coordinates are in Å from the O, the vacant site, the H or the middle of two H.", "film's_making": "The film is modelled by 6 cubic, periodic and stoichiometric cells of 168 atoms, with no surface and no hydrogen of their own. A learned potential cooled each from a melt, at 10 K/ps from 1,900 to 700 K, at no pressure. 2 more of this film's cells were dropped for beginning to crystallise. r²SCAN relaxed the cells to zero pressure, though a cube keeps a shear stress of about 1 GPa, and aged them: it put a vacancy (neutral, and +2) or a proton at each O, or a hydride beside each metal atom, relaxed, undid that and relaxed again, and kept any form that was over 0.04 eV lower with no O–O or metal–metal bond. A wider search can still find lower ones. A sputtered or ALD film isn't made so, and its structure may differ.", "known_errors": "At 34 sites r²SCAN's search was repeated with twice the effort and another seed. Of their 60 forms, 49 kept their energy within 0.05 eV. Seven came out lower, by up to 0.4 eV (about 30% of r²SCAN's gap), and four higher, by up to 0.75. Forms in five compositions were relaxed again in cells eight times as large, in r²SCAN at the lower cutoff and with no new search. Some bare vacancies then gave their electrons to the band, and fell by 0.4 to 1.5 eV (30% of r²SCAN's gap or more), so the small cell can hold forms that a film wouldn't. They were all three neutral ones whose filled level lay within 0.3 eV of the conduction edge, three of 13 from there to 0.7, and seven of nine at +1 within 0.6, but none of 13 deeper forms. With electrons kept at the defect, 39 levels moved by 0.05 eV (root mean square; 4% of that gap), and 81 formation energies by 0.06, but 20 others, in which more than five atoms move over 0.5 Å, by 0.18 (15%). At the same structures, 16 r²SCAN levels differed in VASP by 0.04 eV, and 40 formation energies by 0.07 (root mean squares; 3 and 5% of the gap). From each method's conduction edge, 29 levels lay on average 0.57 eV higher in r²SCAN than in the RPA with G₀W₀'s edge, and 0.40 higher in HSE06 (19 and 14% of G₀W₀'s gap). DD-PBE0's and HISS's differed from the RPA's by 2 and 5% of it (root mean squares), though their gaps are 17% wider. Those tests were made before the hydroxyl was searched at −1. With about twice the starts its energy stayed within 0.05 eV at 17 of 24 sites, fell at six, by up to 0.3 eV (about 25% of r²SCAN's gap), and rose at one, by 0.4. A site then also starts from the whole cell's other minima, which lowered about one in eight, by a median of 0.3 eV and up to 1.2. Others may be missed by as much. In cells eight times as large, 20 forms with two electrons trapped beside one H were relaxed again too. Five of the nine whose filled level lay over r²SCAN's conduction edge or within 0.3 eV of it gave them to the band, but none of 11 deeper ones. With their electrons kept, their levels moved by 0.05 eV (root mean square; 3% of r²SCAN's gap). With the hydroxyl, 13 r²SCAN levels differed in VASP by 0.02 eV (2% of the gap), and 11 lay on average 0.57 eV over the RPA's, HSE06's 0.36 over, DD-PBE0's 0.04 under and HISS's 0.06 over (19, 12, 1 and 2% of G₀W₀'s gap). The correction for images puts its whole charge at the H, which by a model of two point charges lowers its level by about 0.02 eV.", "lab_check": "We found no measured thermodynamic level or formation energy of this defect in an amorphous film, so those and their trends with composition are unchecked. r²SCAN and HSE06 make H a shallow donor in crystalline ZnO, In₂O₃ and β-Ga₂O₃, as H or muonium is observed to be, while DD-PBE0 and HISS put its (+1/−1) level 0.3 eV under β-Ga₂O₃'s conduction edge. In dense amorphous InGaZnO₄ each method makes the lowest H⁺ stabler than the lowest H⁻ up to the conduction edge, in all eight cells, and in HSE06 no neutral atom was stable at any of 58 sites, as measured carriers and muons imply. A hydroxyl beside two trapped electrons, which was searched after that check, is stabler than the cell's lowest H⁺ at the edge in one of them in DD-PBE0 and HISS, and in none in r²SCAN or HSE06. With no bar set, H⁻'s filled level there (at the 50 or so sites where it stood out from the valence band) was on average 27% shallower in HSE06 than a measured state that grows with H but may be OH's, and 3 to 6% deeper in HISS and DD-PBE0. Five of hydrogen's harmonic wavenumbers in crystalline ZnO and In₂O₃ were 5.3% from measured ones in r²SCAN (root mean square, with the stretches' anharmonicity taken out), which just misses our bar of 5%. HSE06's gap of amorphous InGaZnO₄ is 21% under measured ones, and DD-PBE0's and HISS's are 8 to 9% over.", "cell": {"atoms": "In40 Ga8 Zn24 O96", "side_Å": 12.97, "film's_density_g/cm³": 6.31}, "site": "cell 5, site 82, an O that was chosen at random, apart from its cell's others", "cell's_gap_eV": {"r²SCAN": 0.99, "HSE06": 2.06, "DD-PBE0": 2.79, "HISS": 2.96, "HSE06, relaxed": 2.12}, "calculated_static_permittivity_in_the_correction": 14.3, "charges": [{"charge": "+1", "starting_structures": "58, of which 7 went to another place or bonding", "hydrogen_is": "a hydroxyl", "hydrogen": [{"nearest_O_Å": 0.992, "next_O_Å": 1.78, "between_those_O_Å": 2.73, "nearest_O's_metals": "In at 2.21 Å (6 O), In at 2.24 Å (5 O), In at 2.37 Å (6 O)", "Bader_charge_e": 0.61}], "from_the_chosen_site_Å": 3.27, "film's_change": {"furthest_move": "O by 0.48 Å"}, "atoms_within_3.5_Å_xyz": "H 0.00 0.00 0.00; O -0.31 0.84 -0.43; O 0.05 -1.74 0.40; Ga 1.61 -1.83 -0.53; O 1.03 -0.98 -2.10; In -1.61 1.72 1.14; In -0.96 -0.25 -2.42; In 1.01 2.65 -0.39; O -2.82 -0.06 0.69; In -2.16 -2.24 0.41; O 0.31 2.76 1.58; O 3.04 -1.02 0.35; O -2.37 -1.57 -1.64; O 2.57 1.70 -1.36; Zn 0.11 -2.67 2.11", "H's_wavenumbers_cm⁻¹": [3198, 1071, 910], "formation_energy_eV": {"r²SCAN": -1.24, "HSE06": -1.12, "DD-PBE0": -0.8, "HISS": -0.8, "HSE06, relaxed": -1.05}, "of_which_the_images'_correction_in_r²SCAN_eV": 0.1, "a_lower_form_one_hop_away": {"hop": "the proton moves to another O", "barrier_in_r²SCAN_eV": 1.12, "formation_energy_eV": {"r²SCAN": -1.8, "HSE06": -1.65, "DD-PBE0": -1.33, "HISS": -1.34, "HSE06, relaxed": -1.58}}, "to_add_for_a_free_energy_eV": {"for its H, against 0.05 bar of H₂": {"100 °C": 0.44, "250 °C": 0.56}}}, {"charge": "0", "searched_without": "any start from the hydroxyl beside trapped electrons, which with one electron may be a form too, and the lowest", "starting_structures": "2, of which 2 gave electrons to the conduction band", "no_form": "r²SCAN found none here, and the hybrids weren't tried."}, {"charge": "−1", "searched_as": "H⁻ on metal", "starting_structures": "45, of which 5 went to another place or bonding and 20 gave electrons to the conduction band", "hydrogen_is": "H on metal", "hydrogen": [{"nearest_O_Å": 2.273, "its_metals": "Zn at 1.68 Å (4 O), In at 1.94 Å (5 O)", "Bader_charge_e": -0.42}], "from_the_chosen_site_Å": 3.39, "film's_change": {"furthest_move": "O by 0.38 Å"}, "atoms_within_3.5_Å_xyz": "H 0.00 0.00 0.00; Zn -0.97 1.19 0.70; In 1.16 0.96 -1.23; O 0.96 -2.00 0.49; O -0.60 2.15 -1.16; In -0.41 -1.79 1.94; O -1.81 -0.22 1.98; O 2.47 0.99 0.53; O -0.16 0.08 -2.84; O 0.24 1.92 2.20; In 3.02 -1.23 0.24; Ga -0.55 -1.73 -2.78; O 2.79 -0.53 -1.78; In 2.10 0.62 2.58; O -2.19 -1.95 -1.84", "H's_wavenumbers_cm⁻¹": [1323, 1200, 616], "highest_filled_Kohn–Sham_level_with_over_8%_on_H,_where_near_or_over_the_valence_edge_eV": {"r²SCAN": -0.4, "HSE06": -1.25, "DD-PBE0": -1.97, "HISS": -2.0, "HSE06, relaxed": -1.34}, "formation_energy_eV": {"r²SCAN": 1.61, "HSE06": 1.49, "DD-PBE0": 1.16, "HISS": 1.12, "HSE06, relaxed": 1.45}, "of_which_the_images'_correction_in_r²SCAN_eV": 0.11, "a_lower_form_one_hop_away": {"hop": "H moves among the metals", "barrier_in_r²SCAN_eV": 0.38, "formation_energy_eV": {"r²SCAN": 1.41, "HSE06": 1.31, "DD-PBE0": 0.98, "HISS": 0.92, "HSE06, relaxed": 1.24}}, "to_add_for_a_free_energy_eV": {"for its H, against 0.05 bar of H₂": {"100 °C": 0.31, "250 °C": 0.43}}}, {"charge": "−1", "searched_as": "a hydroxyl beside two trapped electrons", "starting_structures": "99, of which 70 gave electrons to the conduction band, 4 trapped their charge elsewhere in the film and 2 went to another place or bonding. The structure given was relaxed from a minimum of another search in this cell", "hydrogen_is": "a hydroxyl", "hydrogen": [{"nearest_O_Å": 0.971, "next_O_Å": 2.42, "between_those_O_Å": 2.75, "nearest_O's_metals": "Ga at 1.89 Å (4 O), In at 2.30 Å (6 O)", "Bader_charge_e": 0.57}], "trapped_electrons": {"of_the_highest_filled_level": "In with 3 O has 24% (and gains 0.88 e), Zn with 4 O has 7% (and gains 0.12 e)", "closest_of_those_metals": "In–Zn at 2.84 Å, against 3.18 in the perfect film"}, "from_the_chosen_site_Å": 2.85, "film's_change": {"furthest_move": "O by 1.85 Å", "move_over_0.5_Å": "2 O and 1 In", "bonds_broken": "4 In–O and 2 Zn–O", "bonds_made": "3 In–O and 1 Zn–O"}, "atoms_within_3.5_Å_xyz": "H 0.00 0.00 0.00; O -0.24 -0.18 -0.92; Ga -0.68 -2.02 -0.90; O -2.15 0.68 0.86; In -2.03 1.25 -1.13; In 1.05 2.25 1.12; O 2.75 -0.69 0.00; Zn -1.15 1.09 2.48; O 0.73 -1.92 2.21; In 1.05 1.66 -2.35; O 2.28 2.08 -0.75; O 0.70 -3.08 -0.41; O -2.34 -2.17 -0.03; O -0.79 2.52 -2.27", "H's_wavenumbers_cm⁻¹": [3636, 995, 518], "trapped_electrons'_Kohn–Sham_level_eV": {"r²SCAN": 0.04, "HSE06": -0.48, "DD-PBE0": -1.15, "HISS": -0.91, "HSE06, relaxed": -0.6}, "formation_energy_eV": {"r²SCAN": 1.07, "HSE06": 0.91, "DD-PBE0": 0.6, "HISS": 0.76, "HSE06, relaxed": 0.85}, "of_which_the_images'_correction_in_r²SCAN_eV": 0.12, "to_add_for_a_free_energy_eV": {"for its H, against 0.05 bar of H₂": {"100 °C": 0.43}}, "relaxed_at_+1,_in_r²SCAN_at_the_lower_cutoff": {"over_the_form_given_at_+1_eV": 0.03, "film's_furthest_atom_from_its_first_place_Å": 1.8}}], "level_(+1/−1)_from_the_conduction_edge_eV": {"r²SCAN": 1.15, "HSE06": 1.01, "DD-PBE0": 0.7, "HISS": 0.78, "HSE06, relaxed": 0.95}, "that_level_with_each_form_at_−1_eV": {"searched as H⁻ on metal": {"r²SCAN": 1.42, "HSE06": 1.3, "DD-PBE0": 0.98, "HISS": 0.96, "HSE06, relaxed": 1.25}, "searched as a hydroxyl beside two trapped electrons": {"r²SCAN": 1.15, "HSE06": 1.01, "DD-PBE0": 0.7, "HISS": 0.78, "HSE06, relaxed": 0.95}}, "that_level_with_the_lower_forms_one_hop_away_eV": {"r²SCAN": 1.43, "HSE06": 1.28, "DD-PBE0": 0.97, "HISS": 1.05, "HSE06, relaxed": 1.22}, "stable_charge_at_the_conduction_edge,_before_any_hop": {"r²SCAN": "+1", "HSE06": "+1", "DD-PBE0": "+1", "HISS": "+1", "HSE06, relaxed": "+1"}, "those_methods_agree_on_it": true, "notes": ["In the second form at −1, in r²SCAN, the highest filled level lies over the conduction edge or within 0.3 eV of it, so in a larger cell the band may take its electrons.", "In the second form at −1, the film doesn't go back once the defect is undone, but in r²SCAN stays 0.09 eV over where it began."], "note_on_the_runs": "A run of rough relaxations has up to four, with the time of all and the steps of the longest.", "run_times": ["rough r²SCAN relaxations of a search, in our DFT code, 32 runs (168 to 169 atoms): 51 to 520 s each on 8 vCPUs (AMD EPYC, Intel Xeon).", "relaxations with a learned potential, and not DFT, 2 runs (169 atoms): 8 to 9 s each on one shared H100.", "r²SCAN relaxation and single point, in our DFT code, 5 runs (168 to 169 atoms): 260 to 359 s each on 8 vCPUs (AMD EPYC, AMD EPYC 9755, Intel Xeon).", "single points in HSE06, DD-PBE0, HISS, with the search for lower states, in our DFT code, 3 runs (168 to 169 atoms): 40 to 63 s each on one H200.", "HSE06 relaxation and single point, in our DFT code, 3 runs (168 to 169 atoms): 21 to 25 s each on one H200.", "r²SCAN force constants by finite differences, in our DFT code, 3 runs (169 atoms): 332 to 785 s each on 8 vCPUs (AMD EPYC, AMD EPYC 9755, Intel Xeon).", "the molecule H₂ in each method, in our DFT code (2 atoms): 44 s on one H200.", "rough r²SCAN relaxations of a search, in our DFT code, 28 runs (168 to 169 atoms): 122 to 1,277 s each on 4 vCPUs (AMD EPYC, AMD EPYC 9755, Intel Xeon).", "single points in HSE06, DD-PBE0, HISS, with the search for lower states, in our DFT code (169 atoms): 67 s on one H100.", "HSE06 relaxation and single point, in our DFT code (169 atoms): 26 s on one H100.", "single points in r²SCAN, HSE06, DD-PBE0, HISS, with the search for lower states, in our DFT code (168 atoms): 136 s on one H200.", "single points in HSE06, with the search for lower states, in our DFT code (168 atoms): 36 s on one H200."]}